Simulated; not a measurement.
{"formula": "AgMnVCl6", "space_group": "P-31c", "property": "orbital make-up of the electronic states", "method": {"name": "r²SCAN+U (U = 1.7 eV on Mn and 1 eV on V), with Löwdin's projections of the states", "program": "our DFT code", "known_error": "In our tests on eleven compounds of Cr to Ni, VASP's U, which acts on other orbitals than our DFT code's, gave the d states 1 to 9 points more of the valence edge, in one made the lowest empty state another band's, and moved the d states' centre up by up to 0.4 eV and the anion's p down by up to 0.6 in the five where those were compared, while another choice of orbitals often changes a share by 10 to 60% of itself."}, "notes": ["Our DFT code projects the states on free atoms' orbitals, made orthogonal by Löwdin's method, and our own script averages over energy, so counts and shares are approximate.", "A shell's centre is the mean energy of the middle 80% of its filled states, over all its element's atoms, and its marks are the means around their 10% and 90% points. Its count includes its share of the bonds, so a formally empty shell has one too.", "Energies are from the valence-band top, and states are counted down to −12 eV, or −17 for V 3d and Cl 3p. A shell may have gaps between its marks, so its centre is a mean and needn't be a level. Weight in a distant band can pull a mark far out, and the centre too.", "The U lowers the filled states of the shell that it acts on and raises the empty ones, so these figures depend on its size.", "The shares of the highest filled and the lowest empty state are means over any states that are degenerate with them. Those within 0.3 eV can differ, since a flatter band nearby can outweigh that state.", "The rest of the states lies in shells that aren't named, such as most elements' outer s, or in no orbital, as between the atoms. Most metals' empty p shells aren't projected on, so their neighbours' counts and shares take in part of that weight.", "The remaining notes are on the crystal's structure and ground state.", "In our tests on five chlorides and bromides, the gap in r²SCAN with a U was up to 1.5 eV too narrow.", "r²SCAN+U can choose the wrong magnetic order, or give one to a crystal that really has none."], "caution": "The crystal's structure or ground state is in some doubt; see the notes after the results.", "values": {"filled_shells": {"Ag 4d": {"electrons_per_atom": 9.9, "centre_eV": -1.9, "lower_mark_eV": -3.5, "upper_mark_eV": -0.8}, "Mn 3d": {"electrons_per_atom": 5.2, "centre_eV": -3.27, "lower_mark_eV": -4.7, "upper_mark_eV": -1.1}, "V 3d": {"electrons_per_atom": 3.4, "centre_eV": -2.35, "lower_mark_eV": -5.5, "upper_mark_eV": -0.5}, "Cl 3p": {"electrons_per_atom": 5.5, "centre_eV": -3.06, "lower_mark_eV": -4.7, "upper_mark_eV": -1.2}}, "shares_within_0.3_eV_of_the_valence_band_top_percent": {"Cl 3p": 46, "Ag 4d": 26, "V 3d": 19, "Mn 3d": 8, "the rest": 1}, "shares_within_0.3_eV_of_the_conduction_band_bottom_percent": {"V 3d": 85, "Cl 3p": 13, "the rest": 2}, "shares_of_the_highest_filled_state_percent": {"Cl 3p": 50, "Ag 4d": 24, "V 3d": 15, "Mn 3d": 10, "the rest": 1}, "shares_of_the_lowest_empty_state_percent": {"V 3d": 89, "Cl 3p": 8, "Ag 4d": 1, "the rest": 3}, "other_spins_edge_below_the_valence_band_top_eV": 0.51, "other_spins_edge_above_the_conduction_band_bottom_eV": 1.32, "top_and_bottom_have_opposite_spins": false}, "structure": {"cell": {"a": 6.351, "c": 11.826}, "sites": [["Ag", "2b", 0, 0, 0], ["Mn", "2c", "1/3", "2/3", 0.25], ["V", "2d", "2/3", "1/3", 0.25], ["Cl", "12i", 0.0164, 0.3633, 0.634]], "relaxed_in": "r²SCAN+U (U = 1.7 eV on Mn and 1 eV on V)", "starting_structure": "a calculated one from the Alexandria database"}, "ground_state": {"method": "r²SCAN+U", "program": "our DFT code", "energy_above_hull_meV_per_atom": 7, "magnetic_order": "ferromagnetic", "kind_of_order_is_decided_in_this_method": false}, "notes_on_the_results": {"notes": ["The remaining notes are on the crystal's structure and ground state.", "The magnetic order is undecided, since the lowest states are too close to rank with confidence.", "The gap depends on the order: in r²SCAN+U and on the same k-points, another state, with opposed spins and no net moment, has a gap that is 0.13 eV wider.", "The electrons with a U may settle in several states, and this is the lowest that a search found in this cell."]}, "run_times": {"this_property": ["Our DFT code, r²SCAN+U single point with density of states (18 atoms, 108 k-points, 500-point k-mesh for the density of states, spin-polarised): 61 s on 16 vCPUs (Intel Xeon)."]}}